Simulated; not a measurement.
{"formula": "CaLaPt2Zn4", "space_group": "Amm2", "property": "plasma frequency and Fermi velocity", "method": {"name": "r²SCAN", "program": "The DFT code and BoltzTraP2 26.3.1", "known_error": "In our tests on 28 metals, its plasma frequencies missed the measured ones by 13% in the median and were mostly too high, most of all in the magnets Fe and FeSn, at 1.7 and 2.6 times the measured."}, "notes": ["BoltzTraP2 interpolated the bands from 630 irreducible k-points. The sums over the Fermi surface are at 300 K, without spin–orbit coupling. The plasma frequency is Drude's, unscreened. All electrons are taken to have one mean free path λ, which isn't calculated. Correlations that make electrons heavier are left out."], "values": {"plasma_frequency_eV": 4.05, "rms_fermi_velocity_1e5_m_per_s": 4.93, "resistivity_times_mean_free_path_1e-16_ohm_m2": 16.7, "lowest_plasma_frequency_eV": 2.47, "highest_plasma_frequency_eV": 4.74, "resistivity_times_mean_free_path_along_best_axis_1e-16_ohm_m2": 11.3, "resistivity_times_mean_free_path_along_worst_axis_1e-16_ohm_m2": 36.1}, "structure": {"cell": {"a": 7.393, "b": 4.213, "c": 10.034}, "sites": [["Ca", "2a", 0, 0, 0], ["La", "2b", 0.5, 0, 0.1394], ["Pt", "2a", 0, 0, 0.2847], ["Pt", "2b", 0.5, 0, 0.8549], ["Zn", "4c", 0.1868, 0, 0.717], ["Zn", "4c", 0.2993, 0, 0.4238]], "relaxed_in": "r²SCAN", "starting_structure": "a calculated one from the Open Quantum Materials Database"}, "ground_state": {"method": "r²SCAN", "program": "dft", "energy_above_hull_meV_per_atom": 34, "magnetic_order": "none"}, "notes_on_the_results": {"notes": ["The plasma frequency is 4.74 eV along b, 4.53 along a and 2.47 along c, with a root mean square of 4.05. On their own k-mesh, these sums have 0.50 states per eV and atom at the Fermi level.", "The resistivity times λ is 11.3 × 10⁻¹⁶ Ω m² along b, 15.8 along a and 36.1 along c, with a harmonic mean of 16.7."]}, "run_times": {"this_property": ["r²SCAN single point with band energies (8 atoms, 288 k-points, bands at 102 k-points): 43 s on 4 vCPUs (AMD EPYC).", "r²SCAN single point with band energies, 4 runs (8 atoms, 288 k-points): from 16 s (bands at 228 k-points) to 25 s (bands at 320 k-points) on 16 vCPUs (AMD EPYC), summing to 82 s.", "BoltzTraP2, band interpolation and Boltzmann transport, 3 runs (8 atoms, 5 bands): from 4 s (228 irreducible k-points) to 6 s (630 irreducible k-points) on 4 vCPUs (Intel Xeon), summing to 15 s.", "Together these used 26 vCPU-minutes."]}}